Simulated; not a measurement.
{"formula": "Ba3SrRu2O9", "space_group": "C2/c", "property": "relaxed structure and formation energy", "method": {"name": "r²SCAN", "program": "dft", "known_error": "On oxides and halides in our tests, it missed measured formation enthalpies by 0.07 eV per atom and volumes by 1% on average. Its competing phases and elements may have used any of our builds. Put on one zero, their energies agreed within 0.13 meV per atom in nine of ten, but about one magnetic run in fifty ended in another state."}, "notes": ["The hull is built from a list of measured and predicted phases of these elements, in the same method. Most of those were relaxed by a learned potential and then loosely by DFT, which in a few left the potential's cell as it was.", "In our tests the cohesive energies of 22 transition metals missed by 0.4 eV per atom on average, and a compound carries its elements' errors in proportion.", "A label such as Ba1 counts that element's sites, in the structure's order.", "The formation energy is relative to bcc Ba, fcc Sr (ferromagnetic in r²SCAN, unlike the real metal; the moments lower that metal by about 8 meV per Sr atom), hcp Ru and O₂ molecules.", "Our list of phases has no other structure of this formula, so none was compared.", "The calculation leaves out spin–orbit coupling, which is strong on Ru, and can change or remove the moments, and with them the order and any gap.", "r²SCAN can choose the wrong magnetic order, or give one to a crystal that really has none."], "caution": "Some of these results are doubtful; see the notes after them.", "structure": {"cell": {"a": 5.999, "b": 10.322, "c": 15.073, "beta": 92.1}, "sites": [["Ba", "4e", 0, 0.0071, 0.25], ["Ba", "8f", 0.01, 0.3346, 0.6025], ["Sr", "4a", 0, 0, 0], ["Ru", "8f", 0.0224, 0.3333, 0.1608], ["O", "4e", 0, 0.485, 0.25], ["O", "8f", 0.0492, 0.1759, 0.0995], ["O", "8f", 0.1785, 0.4057, 0.4241], ["O", "8f", 0.222, 0.2613, 0.2638], ["O", "8f", 0.2249, 0.0935, 0.8908]], "relaxed_in": "r²SCAN", "before_relaxation": {"source": "a calculated one from the Materials Project", "space_group": "C2/c", "cell": {"a": 6.013, "b": 10.352, "c": 15.187, "beta": 91.72}, "sites": [["Ba", "4e", 0, 0.0051, 0.25], ["Ba", "8f", 0.011, 0.3352, 0.604], ["Sr", "4a", 0, 0, 0], ["Ru", "8f", 0.0205, 0.3325, 0.1596], ["O", "4e", 0, 0.4833, 0.25], ["O", "8f", 0.0466, 0.1744, 0.1], ["O", "8f", 0.1831, 0.4049, 0.423], ["O", "8f", 0.2209, 0.2611, 0.2626], ["O", "8f", 0.2276, 0.0935, 0.8917]]}}, "values": {"formation_energy_eV_per_atom": -2.318, "energy_above_hull_meV_per_atom": 0, "cohesive_energy_eV_per_atom": 5.39, "band_gap_eV": 1.49, "gap_is_direct": true, "least_direct_gap_eV": 1.49, "density_g_per_cm3": 6.02, "volume_Å3_per_atom": 15.55, "magnetic_order": "antiferromagnetic", "kind_of_order_is_decided_in_this_method": true, "net_moment_μB_per_formula_unit": 0.0, "dimensions_of_bonding": 3, "is_polar": false, "nearest_neighbours_Å": {"Ru–O": 1.88, "Sr–O": 2.37, "Ba–O": 2.68}, "neighbours": {"Ba1": "10 O at 2.68 to 3.05 Å [2 more O at 3.47 Å]", "Ba2": "11 O at 2.72 to 3.47 Å [1 more O at 3.64 Å]", "Sr": "6 O (4 at 2.37 and 2 at 2.41 Å) [SrO₆ octahedron, angles 86 to 94°]", "Ru": "6 O at 1.88 to 2.07 Å [RuO₆ octahedron, uneven bonds, angles 80 to 95°]", "O1 and O4": "2 Ru at 2.03 to 2.07 Å (82 to 83° apart) and 4 Ba at 2.72 to 3.19 Å", "O2": "1 Ru at 1.88 Å, 1 Sr at 2.37 Å and 4 Ba (2 at 2.77 to 2.88 and 2 at 3.24 to 3.47 Å)", "O3 and O5": "1 Ru at 1.88 to 1.89 Å, 1 Sr at 2.37 to 2.41 Å and 3 Ba at 2.68 to 3.14 Å"}, "shortest_distances_of_other_pairs_Å": {"Ru–Ru": 2.71, "Ba–Ru": 3.54, "Ba–Sr": 3.77, "Ba–Ba": 3.97}, "lowest_mixture_of_other_formulas": [{"formula": "Ba4SrRu3O12", "space_group": "P6_3mc", "share_of_atoms": 0.444, "formation_energy_eV_per_atom": -2.245, "structure_is_by_analogy": true}, {"formula": "Ba5Ru2O9(O2)", "space_group": "C2/c", "share_of_atoms": 0.2, "formation_energy_eV_per_atom": -2.271, "structure_is_from": "the Materials Project"}, {"formula": "Ba5Ru2O10", "space_group": "C222_1", "share_of_atoms": 0.189, "formation_energy_eV_per_atom": -2.357, "structure_is_by_analogy": true}, {"formula": "Sr4Ru2O9", "space_group": "P321", "share_of_atoms": 0.167, "formation_energy_eV_per_atom": -2.319, "structure_is_from": "the Materials Project"}], "energy_above_that_mixture_meV_per_atom": -34}, "notes_on_the_results": {"notes": ["DFT reaches this structure both by itself and after a learned potential has taken the relaxation's first steps. No distortion of lower symmetry was looked for, except any that an order of spins or orbitals brings, so the crystal may be unstable against one.", "Through its 10 O, Ba1 shares faces with 6 Ba and 4 Ru, edges with 2 Sr and 2 Ru, and corners with 8 Ba. Through its 11 O, Ba2 shares faces with 5 Ba, 2 Sr and 3 Ru, edges with 2 Ba, 1 Sr and 1 Ru, and corners with 7 Ba and 3 Ru. Through its 6 O, Sr shares faces with 4 Ba, edges with 4 Ba, and corners with 6 Ru. Through its 6 O, Ru shares faces with 5 Ba and 1 Ru, edges with 2 Ba, and corners with 3 Ba and 3 Sr.", "The Ba₅Ru₂O₁₀ in the mixture lies 10 meV per atom below a measured form, which is in space group P6_3/mmc (COD 4030644).", "The band gap is direct, at the zone-boundary point k = (0.5, 0.5, 0). The conduction bands are as low at the zone-boundary point k = (0.5, 0.5, −0.5), to within 0.01 eV. Here k is in the reciprocal axes of the conventional cell.", "Without a U, the gap in r²SCAN of a compound with moments on an open d shell can be several times too narrow."]}, "run_times": {"relaxation_and_ground_state": ["The learned potential PET-MAD, first guess at the structure, which DFT may not use (30 atoms): 20 s on 4 vCPUs (AMD EPYC).", "r²SCAN single point, 43 runs: from 9 s (30 atoms, 42 k-points, light settings) to 61 s (60 atoms, 48 k-points, spin-polarised) on 16 vCPUs (AMD EPYC), summing to 16 min.", "r²SCAN single point (30 atoms, 24 k-points, light settings): 14 s on 4 vCPUs (AMD EPYC).", "r²SCAN relaxation, 15 runs: from 10 s (30 atoms, 12 k-points, spin-polarised, 5 steps) to 69 s (60 atoms, 12 k-points, spin-polarised, 10 steps) on 16 vCPUs (AMD EPYC), summing to 7.0 min.", "r²SCAN single point with band energies, 2 runs (30 atoms, 96 k-points, spin-polarised): 62 s (bands at 31 k-points) and 99 s (bands at 49 k-points) on 16 vCPUs (AMD EPYC).", "Together these used 7.0 vCPU-hours."]}}